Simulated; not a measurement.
{"formula": "UIr2Si2", "space_group": "P4/nmm", "property": "Bader charges", "method": {"name": "r²SCAN, with Bader's analysis of the density", "program": "our DFT code", "known_error": "In our tests on over 100 crystals, our DFT code's and VASP's mean charges of an element differed by 0.01 e in the median, and by about 0.3 e at most, in perchlorates, where our DFT code's match a calculation with all the electrons."}, "notes": ["Sites are numbered by element in the order of the structure's list, and are given only where an element's atoms differ by 0.05 e or more.", "A Bader charge is not an oxidation state: in a salt it's usually smaller, and in an alloy it also counts how the atoms share the space.", "Our own script averages the atoms' charges, and gives any maximum of the density on a bond between two like atoms of a non-metal or metalloid to those atoms.", "Electrons between the atoms, as in an electride, count as an atom's unless the density has a maximum there.", "The values leave out spin–orbit coupling.", "The remaining notes are on the crystal's structure and ground state.", "A real form can lie above another if it is made at high pressure or temperature. DFT can also misrank two forms, as r²SCAN puts rutile above anatase, and hcp Co above bcc.", "A partly filled 5f shell has several states in r²SCAN, and a calculation can end in one that is up to 0.1 eV per atom above the lowest, with another gap and another ranking of the magnetic orders. In our tests, r²SCAN's volumes for metals with moments on uranium ran from 4% too small to 7% too large.", "DFT can miss strong correlation in the 5f bands of uranium, so the real states at the Fermi level may be quite different.", "r²SCAN can give a metal moments that are too large, or that the real one lacks, and can choose the wrong order."], "caution": "The crystal's structure or ground state is in some doubt; see the notes after the results.", "structure": {"origin_choice": 2, "cell": {"a": 4.138, "c": 9.788}, "sites": [["U", "2c", 0.25, 0.25, 0.2563], ["Ir", "2a", 0.75, 0.25, 0], ["Ir", "2c", 0.25, 0.25, 0.6275], ["Si", "2b", 0.75, 0.25, 0.5], ["Si", "2c", 0.25, 0.25, 0.8687]], "relaxed_in": "r²SCAN", "starting_structure": "a measured one from the Crystallography Open Database"}, "values": {"mean_charges_e": {"U": 1.72, "Ir": -1.9, "Si": 1.04}, "charges_of_unlike_sites_e": {"Ir1": -1.46, "Ir2": -2.34, "Si1": 1.0, "Si2": 1.07}, "mean_basin_volumes_Å3": {"U": 19.3, "Ir": 22.0, "Si": 10.2}}, "ground_state": {"method": "r²SCAN", "program": "our DFT code", "energy_above_hull_meV_per_atom": 16, "magnetic_order": "antiferromagnetic"}, "notes_on_the_results": {"notes": ["The remaining notes are on the crystal's structure and ground state.", "The crystal lies 16 meV per atom above another structure of this formula, one from the Materials Project in space group I4/mmm.", "The ground state's moments on uranium are the spins alone, without the orbital moments that spin–orbit coupling brings. The real moments on uranium, and their order, may be quite different, and in many such metals they vanish.", "In its magnetic order, a distortion shifts atoms by up to 0.03 Å, which is averaged out in the structure that is given."]}, "run_times": {"this_property": ["Our DFT code, r²SCAN single point with Bader charges (20 atoms, 288 k-points, spin-polarised): 2.8 min on 16 vCPUs (AMD EPYC)."]}}